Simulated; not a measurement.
{"formula": "Na2PuHf2Se6", "space_group": "C2/m", "property": "altermagnetism and spin splitting", "method": {"name": "r²SCAN+rVV10", "program": "dft", "known_error": "Its classing of a given order agreed with a second analysis for all 137 antiferromagnets in our tests, so it is as sure as the calculated order and structure."}, "notes": ["These values belong to the calculated collinear order, which may well not be the real one, and another order would have others.", "The values leave out spin–orbit coupling.", "The remaining notes are on the crystal's structure and ground state.", "A partly filled 5f shell has several states in r²SCAN, and a calculation can end in one that is up to 0.1 eV per atom above the lowest, with another gap and another ranking of the magnetic orders. In our tests, r²SCAN's volumes for metals with moments on plutonium ran from 6% too small to 10% too large.", "The moments on plutonium are the spins alone, without the orbital moment, which opposes the spin and is usually as large or larger. The real moments on plutonium, and their order, may be quite different, and in many such metals they vanish. With five 5f electrons plutonium's real moment is about 1 μB at most, and with six it is zero, so a larger spin here doesn't mean a larger real moment.", "DFT can miss strong correlation in the 5f bands of plutonium, so the real states at the Fermi level may be quite different.", "r²SCAN+rVV10 can give a metal moments that are too large, or that the real one lacks, and can choose the wrong order."], "caution": "The crystal's structure or ground state is in some doubt; see the notes after the results.", "structure": {"cell": {"a": 6.759, "b": 11.948, "c": 7.247, "beta": 107.8}, "sites": [["Na", "4g", 0, 0.1588, 0], ["Pu", "2c", 0, 0, 0.5], ["Hf", "4h", 0, 0.334, 0.5], ["Se", "4i", 0.2868, 0, 0.2711], ["Se", "8j", 0.2494, 0.1794, 0.7262]], "relaxed_in": "r²SCAN+rVV10", "starting_structure": "a calculated one from the Alexandria database"}, "values": {"is_altermagnet": false, "largest_spin_moment_within_a_sphere_μB": 5.0}, "ground_state": {"method": "r²SCAN+rVV10", "program": "dft", "energy_above_hull_meV_per_atom": 37, "magnetic_order": "antiferromagnetic", "kind_of_order_is_decided_in_this_method": false}, "notes_on_the_results": {"notes": ["In the calculated order, spins are parallel out to 6.86 Å, and opposed in all of the Pu–Pu pairs at 7.25 Å and in all at 8.26 Å. The real crystal's pattern can be another.", "It isn't an altermagnet, since a translation takes one spin's atoms to the other's, which makes the two spins' bands the same at every k-point. None of the orders that were searched is one.", "The remaining notes are on the crystal's structure and ground state.", "The magnetic order is undecided, since the lowest states are too close to rank with confidence."]}}